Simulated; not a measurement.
{"formula": "Mg2IrCu", "space_group": "Fm-3m", "property": "orbital make-up of the electronic states", "method": {"name": "r²SCAN, with Löwdin's projections of the states", "program": "our DFT code", "known_error": "In our tests on 61 crystals, our DFT code and VASP agreed within 0.05 eV on a centre and 1 point on a share nine times in ten, but another choice of orbitals often changes a share by 10 to 60% of itself, and typically moves a centre by 0.1 eV, or by 0.3 for an early metal's d and 0.7 for a metal's p."}, "notes": ["Our DFT code projects the states on free atoms' orbitals, made orthogonal by Löwdin's method, and our own script averages over energy, so counts and shares are approximate.", "A shell's centre is the mean energy of the middle 80% of its filled states, over all its element's atoms, and its marks are the means around their 10% and 90% points. Its count includes its share of the bonds, so a formally empty shell has one too.", "Energies are from the Fermi level, and states are counted down to −12 eV. A shell may have gaps between its marks, so its centre is a mean and needn't be a level. Weight in a distant band can pull a mark far out, and the centre too.", "Densities of states are of both spins, and are converged to about 5%, except beside narrow peaks and in dips. Those at the Fermi level are averaged over about 0.1 eV, so beside a steep edge they take in its tail.", "These states are calculated without spin–orbit coupling, which would split Ir 5d."], "caution": "Some of these results are doubtful; see the notes after them.", "values": {"filled_shells": {"Ir 5d": {"electrons_per_atom": 8.8, "centre_eV": -2.21, "lower_mark_eV": -3.8, "upper_mark_eV": -1.1}, "Cu 3d": {"electrons_per_atom": 9.8, "centre_eV": -3.05, "lower_mark_eV": -3.8, "upper_mark_eV": -2.0}}, "states_at_the_fermi_level_per_eV_per_atom": 0.33, "mean_states_per_eV_per_atom_in_ranges_from_the_fermi_level": {"−1.5 to 0 eV": 0.49, "−0.3 to 0 eV": 0.33, "0 to 0.3 eV": 0.29, "0 to 1.5 eV": 0.3}, "shares_at_the_fermi_level_percent": {"Ir 5d": 33, "Cu 3d": 8, "the rest": 60}, "states_at_the_fermi_level_per_eV_per_atom_of_its_element": {"Ir 5d": 0.43, "Cu 3d": 0.11}}, "structure": {"cell": {"a": 6.189}, "sites": [["Mg", "8c", 0.25, 0.25, 0.25], ["Ir", "4a", 0, 0, 0], ["Cu", "4b", 0.5, 0.5, 0.5]], "relaxed_in": "r²SCAN", "starting_structure": "a calculated one from the Alexandria database"}, "ground_state": {"method": "r²SCAN", "program": "our DFT code", "energy_above_hull_meV_per_atom": 34, "magnetic_order": "none"}, "notes_on_the_results": {"notes": ["Within 1.5 eV of the Fermi level the density of states, per eV and atom and averaged over about 0.1 eV, is highest (1.13) at the lower end of that range. Within 1.5 eV of the Fermi level it is lowest (0.27) at −0.60 eV.", "The rest of the states lies in shells that aren't named, such as most elements' outer s, or in no orbital, as between the atoms. At the Fermi level it is so large that the named shells are a poor description. Most metals' empty p shells aren't projected on, so their neighbours' counts and shares take in part of that weight."]}, "run_times": {"this_property": ["Our DFT code, r²SCAN single point with density of states (4 atoms, 10×10×10 k-mesh, 18×18×18 k-mesh for the density of states): 10 s on 4 vCPUs (AMD EPYC)."]}}